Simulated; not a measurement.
{"formula": "SrV(AsO4)2", "space_group": "C2/m", "property": "magnetic ordering temperature, exchange couplings and magnons", "method": {"name": "r²SCAN+U (U = 1 eV on V) fit to collinear orders' energies, with a classical Monte Carlo", "program": "The DFT code and UppASD 6.0.2", "known_error": "On oxides and fluorides with a U it was mostly too low, and came within a quarter of the measured ordering temperature for 7 of 9 in our first test but only 1 of 11 in a second, where it gave 0.1 to 2 times the measured one, and it was far too high for a ferromagnetic iodide."}, "notes": ["These values belong to the calculated collinear order, which may well not be the real one, and another order would have others.", "The couplings are from the energies of collinear orders, with the relaxed crystal held. 10 runs were made, in cells of up to 24 atoms. The k-meshes have 30 to 45 points.", "The model leaves out anisotropy, which can hold a collinear order against a small gain.", "The Curie–Weiss temperature is much rougher than an ordering temperature, and can have the wrong sign where couplings compete.", "A coupling's neighbours are the number of such pairs that an atom of its first site has, on average.", "With the same couplings, quantum spins S would have mean-field and Curie–Weiss temperatures (S + 1)/S times as large as these classical ones.", "With a U the couplings and magnons may still be too strong. Classical spins order too low, which can hide that in the temperature.", "The remaining notes are on the crystal's structure and ground state.", "r²SCAN+U can choose the wrong magnetic order, or give one to a crystal that really has none.", "A U can give moments to a compound with one d electron that really has none, as it does the metal SrVO₃, and VO₂, whose ions really pair."], "caution": "Some of these results are doubtful; see the notes after them.", "structure": {"cell": {"a": 8.063, "b": 5.452, "c": 7.413, "beta": 94.12}, "sites": [["Sr", "2a", 0, 0, 0], ["V", "2c", 0, 0, 0.5], ["As", "4i", 0.3719, 0, 0.713], ["O", "4i", 0.2291, 0, 0.5327], ["O", "4i", 0.3031, 0, 0.9177], ["O", "8j", -0.0104, 0.2435, 0.6944]], "relaxed_in": "r²SCAN+U (U = 1 eV on V)", "starting_structure": "a calculated one from the Open Quantum Materials Database"}, "values": {"neel_temperature_K": null, "mean_field_temperature_K": null, "curie_weiss_temperature_K": -12, "model_keeps_the_order": false, "magnon_bandwidth_meV": null, "mean_spins_with_what_they_induce_μB": {"V": 1.0}, "chief_couplings": [{"pair": "V–V", "distance_Å": 4.87, "neighbours": 4, "spins": "half opposed", "J_meV": 0.39}, {"pair": "V–V", "distance_Å": 5.45, "neighbours": 2, "spins": "opposed", "J_meV": -2.28}, {"pair": "V–V", "distance_Å": 7.41, "neighbours": 2, "spins": "opposed", "J_meV": -0.01}, {"pair": "V–V", "distance_Å": 8.62, "neighbours": 4, "spins": "half opposed", "J_meV": 0.0}, {"pair": "V–V", "distance_Å": 9.2, "neighbours": 4, "spins": "parallel", "J_meV": 0.0}]}, "ground_state": {"method": "r²SCAN+U", "program": "dft", "energy_above_hull_meV_per_atom": 30, "magnetic_order": "antiferromagnetic"}, "notes_on_the_results": {"notes": ["They are fitted to E = −Σ J e·e over pairs of unit vectors, so a positive J favours parallel spins. There are 5 couplings, out to 9.2 Å, which take in those of longer bonds. The fit has no separate term for 3 bonds within that reach. They have as many terms as there are energies, so nothing tests the fit.", "All of one atom's couplings add up to: V +4.56 meV. In such a sum each counts as positive where it favours this order. In the model, parallel spins lie 3.8 meV per spin above this order, with the structure held.", "Cooled in UppASD, the model ends in a spiral or canted state, 0.03 meV per spin below this order. That gain is 1.3% of the cooled state's energy. In that state the V–V pairs at 4.87 Å that are opposed in this order have a mean cosine of 0.00, and the V–V pairs at 4.87 Å that are parallel in this order have a mean cosine of +0.12.", "In a classical Monte Carlo (UppASD) the cooled state orders at 2.2 K, against 18 K in mean field. Since that state isn't the collinear order that was calculated, neither of its temperatures is given as a value. In two directions or three the order has next to no stiffness against a slow twist, since its couplings are weak there, or cancel. The Monte Carlo's figure then rests on what little holds the order together, and on the shape of the sample that was simulated, so it isn't given as a value. Whether and where the real crystal orders would also depend on quantum fluctuations and on the anisotropy, which is left out."]}, "run_times": {"this_property": ["r²SCAN+U single point, 6 runs (24 atoms, spin-polarised): from 11 s (36 k-points) to 18 s (45 k-points) on 16 vCPUs (AMD EPYC), summing to 83 s.", "r²SCAN+U single point, 4 runs (24 atoms, spin-polarised): from 20 s (30 k-points) to 27 s (32 k-points) on 4 vCPUs (AMD EPYC), summing to 91 s.", "UppASD, classical Heisenberg Monte Carlo temperature scan with the model's ground state (2 spins and 16 couplings per cell, supercells of some thousands of spins): 50 s on 16 vCPUs (AMD EPYC).", "Together these used 42 vCPU-minutes."]}}